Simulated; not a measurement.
{"formula": "Sr2Ca3Au2", "space_group": "C2/m", "property": "electric field gradients and quadrupole couplings", "method": {"name": "r²SCAN", "program": "dft", "known_error": "In our tests on 74 crystals, 83 quadrupole couplings of various elements lay typically 10% from the measured ones, and within 25% four times in five, though small ones can be far off."}, "notes": ["The gradients are for atoms at rest. Vzz is the tensor's principal value of largest size. A coupling is the size of eQVzz/h, for the isotope's tabulated quadrupole moment Q (Stone, IAEA, INDC(NDS)-0833, 2021). A site's number counts its element's sites in the structure's order. The gradients are calculated with harder PAW data than usual, which can change the gradients at elements other than Au by about a tenth.", "Spin–orbit coupling is left out, which can move the gradients at and beside Au. In our tests it moved some heavy elements' by next to nothing, and Bi's in Bi₂Se₃ by over half."], "caution": "Some of these results are doubtful; see the notes after them.", "values": {"sites": {"Sr": {"Vzz_1e21_V_per_m2": 3.35, "asymmetry": 0.95, "isotope": "87Sr", "quadrupole_coupling_size_MHz": 24.7, "highest_NQR_line_MHz": 3.8}, "Ca1": {"Vzz_1e21_V_per_m2": 2.01, "asymmetry": 0.16, "isotope": "43Ca", "quadrupole_coupling_size_MHz": 1.98, "highest_NQR_line_MHz": 0.423}, "Ca2": {"Vzz_1e21_V_per_m2": 1.2, "asymmetry": 0.28, "isotope": "43Ca", "quadrupole_coupling_size_MHz": 1.19, "highest_NQR_line_MHz": 0.252}}}, "structure": {"cell": {"a": 13.24, "b": 4.212, "c": 9.785, "beta": 117.09}, "sites": [["Sr", "4i", 0.3363, 0, 0.2034], ["Ca", "2a", 0, 0, 0], ["Ca", "4i", 0.1256, 0, 0.4305], ["Au", "4i", 0.3373, 0, 0.764]], "relaxed_in": "r²SCAN", "starting_structure": "a calculated one from the Alexandria database"}, "ground_state": {"method": "r²SCAN", "program": "dft", "energy_above_hull_meV_per_atom": 23, "magnetic_order": "none"}, "notes_on_the_results": {"notes": ["By Löwdin's projections, Au's d orbitals hold 9.69 electrons, and dxy + dx²−y² − (dxz + dyz)/2 − dz² is 0.00, with z along the axis of Vzz. These counts move charge from anions to cations, so they compare only between sites with like neighbours, and to about 0.03 electron. A positive imbalance makes Vzz more positive, but uneven p orbitals, which aren't counted, often outweigh it.", "At Sr, Ca1 and Ca2, a coarser mesh of k-points may change the gradient by up to a quarter, or by 0.04 × 10²¹ V/m² where it is small.", "Where the asymmetry is near 1, Vzz's sign and axis say little."]}, "run_times": {"this_property": ["r²SCAN single point with electric field gradients, 2 runs (7 atoms, 800 eV cutoff): 40 s (800 k-points) and 68 s (1,701 k-points) on 16 vCPUs (AMD EPYC).", "r²SCAN single point (7 atoms, 400 k-points): 11 s on 16 vCPUs (AMD EPYC).", "Together these used 32 vCPU-minutes."]}}